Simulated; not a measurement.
{"formula": "K3Tl3CoO8", "space_group": "R-3m", "property": "magnetic ground state among collinear orders", "method": {"name": "r²SCAN", "program": "dft", "known_error": "On insulators without a U in our tests, it told rightly whether a magnet has a net moment or is an antiferromagnet in 124 of 135, missed measured ordered moments by 0.4 μB on average, and gave an order to 9 of 22 that really have none. Its competing phases and elements may have used any of our builds. Put on one zero, their energies agreed within 0.13 meV per atom in nine of ten, but about one magnetic run in fifty ended in another state."}, "notes": ["The moments are spins alone, and a site's is that within a sphere whose radius is about 0.4 of its atom's shortest bond.", "A label such as O1 counts that element's sites, in the structure's order.", "The values with spin–orbit coupling rest on a further run, with no atom moved and the spins started along c. All the others leave it out."], "caution": "Some of these results are doubtful; see the notes after them.", "structure": {"cell": {"a": 6.611, "c": 18.528}, "sites": [["K", "9d", 0.5, 0, 0.5], ["Tl", "9e", 0.5, 0, 0], ["Co", "3a", 0, 0, 0], ["O", "6c", 0, 0, 0.2678], ["O", "18h", 0.141, 0.859, 0.0566]], "relaxed_in": "r²SCAN", "starting_structure": "a calculated one from the Alexandria database"}, "values": {"magnetic_order": "ferromagnetic", "kind_of_order_is_decided_in_this_method": false, "net_moment_μB_per_formula_unit": 1.0, "magnetisation_T": 0.05, "site_moments_μB": {"Co": 0.92, "O1": 0.03}, "with_spin_orbit": {"sizes_of_spin_moments_μB": {"Co": 0.92}, "net_spin_moment_μB_per_formula_unit": 1.0}, "without_it_on_the_same_k_points": {"sizes_of_spin_moments_μB": {"Co": 0.92}, "net_spin_moment_μB_per_formula_unit": 1.0}, "list_of_orders": [{"order": "spins opposed in none of the Co–Co pairs at 6.61 Å and all at 7.26 Å", "energy_meV_per_magnetic_atom": -1.1}, {"order": "parallel spins", "energy_meV_per_magnetic_atom": 0}, {"order": "spins opposed in 2/3 of the Co–Co pairs at 6.61 Å and 2/3 at 7.26 Å", "energy_meV_per_magnetic_atom": 0.0}, {"order": "spins opposed in 2/3 of the Co–Co pairs at 6.61 Å and 1/3 at 7.26 Å", "energy_meV_per_magnetic_atom": 0.1}]}, "ground_state": {"method": "r²SCAN", "program": "dft", "energy_above_hull_meV_per_atom": 71}, "notes_on_the_results": {"notes": ["By their coarse meshes of k-points, the list's energies can be several meV off.", "The magnetic order is undecided, since the lowest states are too close to rank with confidence. One of them has opposed spins and no net moment, and the values are for another.", "This is the lowest state found from nine collinear starts. The list's distances and energies, per Co, are from rougher runs with fewer k-points, on the structure relaxed from parallel spins. With the full k-points, and relaxed only where that promised a gain, the best other state lies within 0.1 meV per Co of it. The gap depends on the order: in r²SCAN and on the same k-points, another state, with opposed spins and no net moment, has a gap that is 0.13 eV wider. In the rougher runs, an opposed order at 0.0 meV per Co has a gap in r²SCAN that is 0.29 eV wider than parallel spins'. The list leaves out the state without moments, which lies at +435.", "Without a U, the gap in r²SCAN of a compound with moments on an open d shell can be several times too narrow."]}}